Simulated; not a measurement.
{"formula": "Mg2Pd2Al3", "space_group": "C2/m", "property": "Bader charges", "method": {"name": "r²SCAN, with Bader's analysis of the density", "program": "our DFT code", "known_error": "In our tests on over 100 crystals, our DFT code's and VASP's mean charges of an element differed by 0.01 e in the median, and by about 0.3 e at most, in perchlorates, where our DFT code's match a calculation with all the electrons."}, "notes": ["Sites are numbered by element in the order of the structure's list, and are given only where an element's atoms differ by 0.05 e or more.", "A Bader charge is not an oxidation state: in a salt it's usually smaller, and in an alloy it also counts how the atoms share the space.", "Our own script averages the atoms' charges, and gives any maximum of the density on a bond between two like atoms of a non-metal or metalloid to those atoms.", "Electrons between the atoms, as in an electride, count as an atom's unless the density has a maximum there."], "values": {"mean_charges_e": {"Mg": 1.58, "Pd": -3.21, "Al": 1.09}, "charges_of_unlike_sites_e": {"Al1": 1.42, "Al2": 0.93}, "mean_basin_volumes_Å3": {"Mg": 6.5, "Pd": 34.0, "Al": 12.9}}, "structure": {"cell": {"a": 9.347, "b": 4.095, "c": 6.738, "beta": 111.89}, "sites": [["Mg", "4i", 0.3487, 0, 0.2105], ["Pd", "4i", 0.3673, 0, 0.7965], ["Al", "2a", 0, 0, 0], ["Al", "4i", 0.1353, 0, 0.4482]], "relaxed_in": "r²SCAN", "starting_structure": "a calculated one from the Open Quantum Materials Database"}, "ground_state": {"method": "r²SCAN", "program": "our DFT code", "energy_above_hull_meV_per_atom": 0, "magnetic_order": "none"}, "run_times": {"this_property": ["Our DFT code, r²SCAN single point with Bader charges (7 atoms, 800 k-points): 9 s on 16 vCPUs (AMD EPYC)."]}}